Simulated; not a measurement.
{"formula": "HoNiSb", "space_group": "F-43m", "property": "each d shell's own U and V, and the gap and moments with them", "method": {"name": "linear response for U and V in r²SCAN, starting from the crystal as relaxed in r²SCAN", "program": "dft", "settings": {"element": "Ni"}, "run_in": "r²SCAN+U+V", "as_run": ["Linear response in the DFT code, in r²SCAN, gives this crystal no U. Ni has a full d shell, with every orbital at least 89% filled, and a full shell barely responds to a shift of its levels, so that a U from it would mean nothing."], "in_general": "U, the repulsion within a d shell, and V, that with the ligands' p shells, come from their occupations' response to shifted levels, self-consistently in r²SCAN, on the ground state's structure and magnetic order. A U belongs to its functional and orbitals, here the 2+ ions'. Gaps missed measured ones by 0.4 eV on average in chlorides, bromides and chalcogenides, and 1 in oxides. MnF₂'s is over 3 eV too narrow. The DFT code calculates the states, their responses and each U and V. Our own scripts take means, gaps and orbitals' shares from its outputs, and the middle of any V that it gives only as a range.", "caveats": ["Our PAW files hold the 4f electrons of Ho in the core, as those of a trivalent ion, so its 4f moments and levels are left out unless a method treats that shell by name."]}, "structure": {"cell": {"a": 6.286}, "sites": [["Ho", "4a", 0, 0, 0], ["Ni", "4c", 0.25, 0.25, 0.25], ["Sb", "4b", 0.5, 0.5, 0.5]], "relaxed_in": "r²SCAN", "starting_structure": "a measured one from the Crystallography Open Database"}, "values": {"mean_U_by_linear_response_in_r²SCAN_in_eV": null, "mean_V_to_the_ligands_by_linear_response_in_r²SCAN_in_eV": null, "band_gap_by_r²SCAN+U+V_in_eV": null, "band_gap_by_r²SCAN+U_with_its_own_U_and_no_V_in_eV": null, "largest_moment_of_an_atom_by_r²SCAN+U+V_in_μB": null}, "notes_on_the_results": {"notes": ["Linear response in the DFT code, in r²SCAN, gives this crystal no U. Ni has a full d shell, with every orbital at least 89% filled, and a full shell barely responds to a shift of its levels, so that a U from it would mean nothing."]}, "run_times": {"this_calculation": ["r²SCAN+U+V ground state (3 atoms, 3×3×3 k-mesh): 2 s on 4 vCPUs (Intel Xeon)."]}}